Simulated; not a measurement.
{"formula": "Co5Pd", "space_group": "C2/m", "property": "Bader charges", "method": {"name": "r²SCAN, with Bader's analysis of the density", "program": "our DFT code", "known_error": "In our tests on over 100 crystals, our DFT code's and VASP's mean charges of an element differed by 0.01 e in the median, and by about 0.3 e at most, in perchlorates, where our DFT code's match a calculation with all the electrons."}, "notes": ["Sites are numbered by element in the order of the structure's list, and are given only where an element's atoms differ by 0.05 e or more.", "A Bader charge is not an oxidation state: in a salt it's usually smaller, and in an alloy it also counts how the atoms share the space.", "Our own script averages the atoms' charges, and gives any maximum of the density on a bond between two like atoms of a non-metal or metalloid to those atoms.", "Electrons between the atoms, as in an electride, count as an atom's unless the density has a maximum there.", "The remaining notes are on the crystal's structure and ground state.", "r²SCAN puts the magnetic metals Cr, Fe and Co too low in energy beside many of their compounds, so one that has been made can seem unstable, most of all where that element is among its competing phases.", "r²SCAN can give a metal moments that are too large, or that the real one lacks, and can choose the wrong order."], "structure": {"cell": {"a": 8.067, "b": 3.551, "c": 5.133, "beta": 108.37}, "sites": [["Co", "2a", 0, 0, 0], ["Co", "4i", 0.3268, 0, 0.1552], ["Co", "4i", 0.3349, 0, 0.6815], ["Pd", "2c", 0, 0, 0.5]], "relaxed_in": "r²SCAN", "starting_structure": "a calculated one from the Alexandria database"}, "values": {"mean_charges_e": {"Co": 0.12, "Pd": -0.59}, "charges_of_unlike_sites_e": {"Co1": 0.11, "Co2": 0.08, "Co3": 0.17}, "mean_basin_volumes_Å3": {"Co": 10.9, "Pd": 15.2}}, "ground_state": {"method": "r²SCAN", "program": "our DFT code", "energy_above_hull_meV_per_atom": 60, "magnetic_order": "ferromagnetic"}, "run_times": {"this_property": ["Our DFT code, r²SCAN single point with Bader charges (6 atoms, 1,280 k-points, spin-polarised): 59 s on 16 vCPUs (AMD EPYC)."]}}